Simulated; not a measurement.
{"formula": "Cs2Pd3Po4", "space_group": "Fmmm", "property": "effective masses", "method": {"name": "r²SCAN+rVV10 without spin–orbit coupling or phonons, as the bare bands' conductivity masses, averaged over each edge's carriers at 300 K", "program": "The DFT code and BoltzTraP2 26.3.1", "known_error": "Without spin–orbit coupling, masses in compounds of Tl, Pb, Bi, Po or At can be far off, and in our tests on two lead chalcogenides were about four times the measured ones or more."}, "notes": ["A carrier's mass is the harmonic mean over directions.", "The distance to the next band is the least at one k-point, among the states within 0.1 eV of the edge.", "Spin–orbit coupling on its heavy atoms can change the masses markedly.", "Coordinates of k are in the reciprocal axes of the conventional cell.", "The remaining notes are on the crystal's structure and ground state.", "Nearly all the compounds of Po from which the hull is built are copies of like elements' compounds, so a missing competing phase is likelier than usual.", "The ground state's two gaps alone don't show whether spin–orbit coupling has inverted the bands.", "Without spin–orbit coupling, the gap in r²SCAN+rVV10 of a compound of Pb, Bi or Po can be far wider than the real one, as it is in PbTe and Bi₂Te₃."], "caution": "Some of these results are doubtful; see the notes after them.", "values": {"electron_mass_mₑ": 0.53, "electron_masses_by_direction_mₑ": {"along c": 0.36, "along a": 0.52, "along b": 1.1}, "electron_density_of_states_mass_mₑ": 1.3, "effective_density_of_conduction_states_at_300_K_per_cm3": 3.8e+19, "conduction_bottom_at": "near k = (0.46, 0, 1)", "distance_to_the_next_conduction_band_eV": 0.52, "hole_mass_mₑ": 0.58, "hole_masses_by_direction_mₑ": {"along b": 0.41, "along a": 0.47, "along c": 1.8}, "hole_density_of_states_mass_mₑ": 0.99, "effective_density_of_valence_states_at_300_K_per_cm3": 2.5e+19, "valence_top_at": "near k = (0.64, 0, 0)", "distance_to_the_next_valence_band_eV": 0.56}, "structure": {"cell": {"a": 6.996, "b": 12.181, "c": 14.497}, "sites": [["Cs", "8i", 0, 0, 0.3634], ["Pd", "4a", 0, 0, 0], ["Pd", "8e", 0.25, 0.25, 0], ["Po", "16m", 0, 0.1669, 0.1248]], "relaxed_in": "r²SCAN+rVV10", "starting_structure": "a guess, made by putting other elements into another crystal's structure, with its cell estimated from like compounds, by learned potentials and a fit to DFT's volumes"}, "ground_state": {"method": "r²SCAN+rVV10", "program": "dft", "energy_above_hull_meV_per_atom": 0, "magnetic_order": "none"}, "notes_on_the_results": {"notes": ["Spin–orbit coupling may invert these bands, which would make these masses false."]}, "run_times": {"this_property": ["r²SCAN+rVV10 single point with band energies, 6 runs (9 atoms, 96 k-points): from 16 s (bands at 44 k-points) to 53 s (bands at 320 k-points) on 16 vCPUs, summing to 4.5 min.", "r²SCAN+rVV10 single point with band energies (9 atoms, 96 k-points, bands at 1 k-point): 60 s on 4 vCPUs (Intel Xeon).", "BoltzTraP2, band interpolation and Boltzmann transport (9 atoms, 2 bands, 725 irreducible k-points): 25 s on 4 vCPUs (AMD EPYC).", "Together these used 77 vCPU-minutes."]}}